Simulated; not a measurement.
{"formula": "CaMgPuO6", "space_group": "P-31c", "property": "refractive index and optical absorption", "method": {"name": "r²SCAN with spin–orbit coupling, by independent particles, with the shift that would give HSE06's gap without the coupling, and without excitons, local fields or phonons", "program": "dft", "known_error": "In our tests it missed 15 measured gaps of compounds of Tl, Pb or Bi by 0.4 eV on average, mostly too low, and eight refractive indices were 4% too high."}, "notes": ["Each transition is smeared by 0.1 eV, which limits how well an onset is placed.", "The remaining notes are on the crystal's structure and ground state.", "The ground state's two gaps alone don't show whether spin–orbit coupling has inverted the bands.", "Where empty 5f levels set the gap, that in r²SCAN can be far narrower than a hybrid functional's, and we haven't tested it against measurement.", "With spin–orbit coupling a gap in r²SCAN is usually too narrow, unless the bands are inverted, so it needn't be nearer the real one than the gap without."], "caution": "Some of these results are doubtful; see the notes after them.", "values": {"refractive_index_at_long_wavelengths": 2.22, "electronic_permittivity": 4.95, "refractive_index_at_589_nm": 2.89, "refractive_index_at_589_nm_by_polarisation": {"across c": 2.95, "along c": 2.75}, "birefringence_at_long_wavelengths": 0.116, "birefringence_at_589_nm": 0.2, "abbe_number": null, "onset_of_direct_absorption_at_1_per_μm_eV": 1.99, "onset_above_band_gap_eV": 0.0, "onset_of_direct_absorption_at_10_per_μm_eV": 2.14, "direct_absorption_at_589_nm_per_μm": 6.5, "efficiency_of_an_ideal_solar_cell_0.5_μm_thick_by_direct_absorption_percent": 22.1}, "structure": {"cell": {"a": 5.35, "c": 9.784}, "sites": [["Ca", "2b", 0, 0, 0], ["Mg", "2c", "1/3", "2/3", 0.25], ["Pu", "2d", "2/3", "1/3", 0.25], ["O", "12i", 0.0165, 0.3696, 0.6415]], "relaxed_in": "r²SCAN", "starting_structure": "a calculated one from the Alexandria database"}, "ground_state": {"method": "r²SCAN", "program": "dft", "energy_above_hull_meV_per_atom": 163, "magnetic_order": "none"}, "notes_on_the_results": {"notes": ["Every transition is moved up by 1.72 eV, which without the coupling would make the least direct gap 2.26 eV, as in HSE06. The coupling narrows r²SCAN's least direct gap by 0.27 eV, to 0.27 eV, which the shift makes 1.99 eV. It narrows r²SCAN's band gap by 0.27 eV, and the same change turns the 2.26 eV in HSE06 into 1.99 eV.", "The absorption at 589 nm is rough: near that height above the edge, a sum on this k-mesh without the coupling is up to 40% off the converged absorption. The absorption that is given below without the coupling is the converged one.", "The polarisations' onsets lie close together: their spread, from where one reaches 1 per μm to where all do, is 0.01 eV.", "Up to 9 eV, the mean ε₂, smoothed by 0.1 eV, has 5 peaks, of which the lowest in energy and the most prominent are 3.6 at 2.3 eV, 1.3 at 3.0 eV, 7.6 at 4.4 eV and 8.2 at 7.5 eV.", "Light of 589 nm lies above the direct gap, so the index there is the real part of a complex one, which we haven't tested and which can change fast with the wavelength. The mean index doesn't rise from 656 nm to 486, where it is 2.54 and 1.90, so it has no Abbe number.", "Sunlight (AM1.5G) offers 14.7 mA/cm² above the band gap of 1.99 eV, of which a film 500 nm thick on a mirror, with no reflection at its front, absorbs 14.1. With only the radiative loss of a perfect absorber with that gap, a film's efficiency would be 22.1%. That is as uncertain as the absorption near the edge.", "Without the coupling, by the same functional and shift, absorption would reach 1 per μm at 2.31 eV, which is 0.05 eV above its band gap of 2.26 eV; the index at 589 nm would be 2.37; a film's efficiency would be 15.4%.", "The shift exceeds the unshifted direct gap with the coupling, so the strength of the absorption near the edge is uncertain. r²SCAN misplaces the f levels of Pu, so the transitions from or to them are unreliable.", "HSE06's own gap with the coupling is 1.85 eV, where this spectrum takes 1.99."]}, "run_times": {"this_property": ["r²SCAN single point (18 atoms, 48 k-points): 22 s on 4 vCPUs (Intel Xeon).", "HSE06 single point with band energies (18 atoms, 75 k-points, bands at 3 k-points): 2.9 min on 16 vCPUs (Intel Xeon).", "r²SCAN+SOC single point with band energies (18 atoms, 75 k-points, with a search for the band edges over many further k-points): 1.7 min on 16 vCPUs (Intel Xeon).", "r²SCAN+SOC ground state and band symmetries (18 atoms, 144 k-points): 2.0 min on 16 vCPUs (Intel Xeon).", "r²SCAN+SOC single point with independent-particle optics (18 atoms, 196 k-points, 5,292-point k-mesh for the optics, 174 empty bands): 55 min on 32 vCPUs (Intel Xeon).", "r²SCAN single point with independent-particle optics (18 atoms, 196 k-points, 5,292-point k-mesh for the optics, 87 empty bands): 3.3 min on 16 vCPUs (Intel Xeon).", "r²SCAN single point with independent-particle optics (18 atoms, 196 k-points, 87 empty bands, k·p interpolation between the k-points): 21 min on 4 vCPUs (Intel Xeon).", "Together these used 34 vCPU-hours."]}}